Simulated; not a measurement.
{"film": "Rh", "face": "Rh(111)", "precursor": "Rh(CH2CHCH2)3", "co_reactants": ["HCHO"], "about": "A calculated cycle of thermal atomic layer deposition (ALD), in growth on one face of the film itself, so it says nothing of nucleation on another material. Its values are calculated, and use a measurement only where they say so. The precursor and the process may never have been tried, and volatility wasn't calculated. * marks an adsorbed species, (g) a gas and (s) a solid. Formulas show which atoms are joined, and no multiple bonds.", "caveat": "In rev-vdW-DF2's tests of this slab with Cl, CO and an adatom, a finer k-mesh than the energies' moved an energy of adsorption by up to 0.01 eV (0.6%), a wider cell (where the site was the same) by 0.04 eV (2.1%), and more held layers by 0.06 eV (3.0%), where the percentages are of those energies' mean size. The clean slab has no moment in rev-vdW-DF2, but r²SCAN+rVV10 has a magnetic state that is 3 meV an atom lower, which isn't used.", "series": ["Thermal ALD on Rh(111) with HCHO, in which the metal's precursor changes", "Thermal ALD on Rh(111) from Rh(CH2CHCH2)3, in which the co-reactant changes", "Thermal ALD from Rh(CH2CHCH2)3 and HCHO, in which the film or its face changes"], "conditions": "Rh(CH2CHCH2)3 at 10 Pa for 2 s, then HCHO at 100 Pa for 10 s, each followed by 5 s in vacuum.", "method": {"slab": "The slab was cut from the crystal at rev-vdW-DF2's lattice (a = 3.811 Å), and is 6.6 Å thick, with its lowest 50% of atoms held.", "dft": "Plane-wave PAW DFT in our DFT code. Each adsorbed fragment and each step was calculated alone on a slab about 11 to 14 Å wide. Learned potentials proposed poses and paths, and rev-vdW-DF2 gave the structures and the adsorbates' harmonic vibrations. r²SCAN+rVV10, optB88-vdW and RPBE are single points on those. optB88-vdW is close kin to rev-vdW-DF2, so their agreement shows little. RPBE has no dispersion, and can leave a molecule unbound on those structures, which acts as a false barrier to its landing, so its kinetics means little for bulky precursors.", "network": "The steps were listed by rule: the loss of each ligand, the scissions of small fragments, chosen transfers of H and of ligands, and the ways to volatile products. A step outside that list may be faster. A metal complex or silane that any of our cycles doses is taken only in the pose in which it lands, even where a step makes it on the face. Some have a form that is lower by 0.2 to about 2 eV, so such a step can be far too slow. A larger ligand breaks down only by the one or two routes that a rough search with the learned potential PET-MAD found easiest, and takes H in one order. That choice matters: for one Ru precursor, adding other cycles' carbon fragments cut the growth 7 to 600 times, and the precursor's own deposition thousands of times.", "rates": "Harmonic transition-state theory, on the adsorbates' own modes less a saddle's lowest, with those under 50 cm⁻¹ raised to that, and ideal gases with their full entropy. There's no tunnelling, and equivalent paths count once. Diffusion and a molecule's landing in its adsorbed state are assumed to have no barrier. An atom joins or leaves a solid, with no barrier, as a bare adatom. On a flat face a lone one usually lies well above the solid, so the last ligand may leave more easily at a real step or island. A metal atom can also do so with one of the face's O, as at a kink, and in a further run with one halogen. Either can give etching, which may or may not be real. Where DFT's layers of a compound film's own elements, or of Al or Zn, gather into islands, atoms also pass straight between those and the solids, which can speed etching as well as growth, though a step's values are a lone adatom's. Other atoms first have to leave theirs.", "simulation": "Our own mean-field rate equations, with 15 sites a nm² and nothing fitted to measurements, ran from the clean face for up to 100 cycles. Residues can go on building up for thousands, so even a growth that isn't marked as still changing may later fall, or stop. By-products never return, one with a metal, Si or B but no C or H leaves no faster than its vapour pressure in that functional allows (where it isn't also a reactant, and the calculated solids and 100 Pa of O2 can make it up; RPBE's is often many powers of ten above the others', and can give false etching), and the face keeps its structure. In a cycle, residues stay on top and block the face, and a solid that their chemical potentials favour is only noted. The precursor was also run by itself, on the steps that all its cycles on this face share, and once more with its metal's carbides, nitrides, oxides and phosphides free to grow and one atomic layer of the film within reach. Any carbon of its own can also become graphite, with no barrier, in a third such run, and in no other. In those three its own O, and its N except on a nitride, are crowded as its other fragments are. No other solid has a surface of its own, so the model can miss the growth of an oxide that ends a real window. The cycles ended sooner only where they repeated exactly, or were very slow to integrate. Any others are marked as still changing if their deposit varied by over 5% plus 0.005 atoms a nm² in the last 30, unless they swing. A swing's mean can depend on the time steps. Bare foreign adatoms that are under 1e-20 a site name no solid, unless the face also holds islands of them, or bare carbon chains.", "crowding": "A fragment's binding weakens as in DFT's layers of it, or of one with the same two or more atoms other than H, and steeply beyond the densest, which a small cell can make too sharp for a large ligand. Any other, and NH3, is raised by the layer's spreading pressure times its van der Waals footprint, and if it's volatile by at most its binding. Any attraction in DFT's layers is left out, unless single atoms gather into islands. A gas with a calculated vapour pressure counts as volatile above 1e-4 Pa, a sharp switch that can itself start or stop the growth. Only this cycle's own layers lend their curves, so another cycle on this face may crowd the same fragment differently. A molecule that may lie on top of the layer takes almost no room, so one that evaporates slowly can pile up past a layer. A metal complex's saddle is raised as its reactants are, and any other by the mean of its two sides. There are no hydrogen bonds between unlike species, so NH3 and H2O are hindered too much. In 5678 of our rev-vdW-DF2 calculations of a fragment or a saddle in a layer of another, made after this rule was chosen, the mean rise was 0.52 eV, and 0.80 eV by this rule, whose mean error was 0.50 eV (77% of the rises' mean size). 40% of those layers were of O, CO, Cl or F, and 75% on pure metals. A full layer can jam, since a step's products need their whole size in it, which can give a false lack of growth. Growth can be very sensitive to those sizes: making one residue 7% smaller cut one cycle's a hundredfold, and giving fragments that differ only in H their own sizes, in place of one, moved some onsets by over 200 K, in several functionals alike. The model also assumes that H crowds only H, that bare metal atoms crowd only each other, that a co-reactant's own O, N, halogen, Si, B, Al or Zn species crowd only each other (but for O beside a halide or oxide precursor), and that all the rest crowd each other. In DFT's layers those groups do crowd each other. The assumption stands in for a real layer's defects and for reactions on top of it, so the groups' amounts can add up to more than a real face holds. One further run has a single group. Where a layer was calculated in two cells, and its lone fragment binds more strongly in the wider one than in the narrower, that gain is left out, as is any smaller repulsion."}, "checks_against_measurements": ["This model missed our pass mark against published processes (70% of each outcome right, and temperatures within 50 K, better than guessing their median and 75% in order). So did an earlier version, whose cases guided its changes. It ran at its own doses, on flat faces, and is fitted to no case, but wasn't built blind to any. Growth counted, self-limited or not, at any temperature that the paper tried, unless one foreign solid stayed favoured. The figures are rev-vdW-DF2's. Its new cases are too few for a pass. Of 6 processes that grew the metal, it grew it in 3, but all of those are just old cases with one more dose. In 6 that grew an oxide or a nitride, it grew no metal, but nothing else either. For 7 precursors, its temperatures of decomposition were a mean 219 K from the published ones (42% of the absolute temperature; +162 K with its sign), or 120 K (23%; +40 K) if their carbon can become graphite, against 85 K for guessing their median. Many of the published ones are only upper bounds, and one is disputed. On the old cases, which are no test of the changes, it grew the metal in 19 of the 24 that did (RPBE in 4, and rev-vdW-DF2 in 2 if every adsorbate crowds every other), and wrongly in 3 of the 11 that didn't. It was off by 78 K (16%; +58 K) in 18 lowest reported temperatures of growth, against 47 K for guessing, and by 267 K (50%; +255 K) in 8 of decomposition, or 126 K (24%; +37 K) with graphite, against 86 K. Temperatures outside 50 to 650 °C count as those ends, and without graphite 9 of the 15 precursors didn't decompose below 650 °C. Most of the processes that grew the metal burn the ligands of Ru, Rh or Ir, and none confirms the model's growth from a chloride, or of a silicide or an aluminide.", "Against the tabulated enthalpies of 26 whole reactions of 12 precursors (halides, carbonyls and RuO₄), for each molecule of precursor, the mean absolute error was 1.57 eV (47% of the mean size) in rev-vdW-DF2, 1.59 (47%) in r²SCAN+rVV10, 1.94 (57%) in optB88-vdW and 1.76 (52%) in RPBE. Every one was too far uphill in every method, so the methods' spread doesn't show this error. VASP repeated three of them in all but RPBE, and was a further 0.05 to 0.36 eV uphill (2% to 13% of the error). In rev-vdW-DF2, 93 differences between them of over 0.3 eV (5.1 on average) were 15% off, and 95% had the right sign. So rev-vdW-DF2 missed our pass mark (0.5 eV and 15%). For 3 that burn two precursors' ligands, the mean absolute error was 5.53 eV (8.9% of the mean size) in rev-vdW-DF2, 4.46 (7.1%) in r²SCAN+rVV10, 5.67 (9.1%) in optB88-vdW and 4.88 (7.8%) in RPBE. So rev-vdW-DF2 missed our pass mark (the same).", "Against 15 barriers of small molecules on Ru, Rh, Ir and NiAl, derived from measurements (three are those of functionals that match molecular beams, one of them RPBE), the mean absolute error was 0.41 eV (46% of the mean size) in rev-vdW-DF2, 0.50 (55%) in r²SCAN+rVV10, 0.35 (39%) in optB88-vdW and 0.16 (18%) in RPBE. On average rev-vdW-DF2 put the 7 from the gas 0.56 eV (77%) too low, the 5 splittings on the surface 0.29 eV (31%) too low and the 3 recombinations 0.28 eV (22%) too high. In rev-vdW-DF2, 29 differences between them of over 0.2 eV (0.87 on average) were 58% off, and 86% had the right sign. So rev-vdW-DF2 missed our pass mark (0.2 eV and 25%, with differences under 50% off and 85% right in sign). RPBE met it. Trends between faces are barely tested. No measured case had a halogen, a precursor or a large ligand, or was on Mo or a silicide.", "Against 9 binding energies of H, O and small molecules on Ru, Rh and Ir, derived from measurements, the mean absolute error was 0.33 eV (29% of the mean size) in rev-vdW-DF2, 0.49 (43%) in r²SCAN+rVV10, 0.33 (29%) in optB88-vdW and 0.29 (25%) in RPBE. In rev-vdW-DF2, all of them were too strong. RPBE's error is mostly that of NH₃ and two alkanes, which it binds too weakly or not at all. In rev-vdW-DF2, 7 differences between them of over 0.2 eV (0.61 on average) were 25% off, and 100% had the right sign. So rev-vdW-DF2 missed our pass mark (0.2 eV and 25%, with differences under 50% off and 85% right in sign). Trends between faces are barely tested. No measured case had a halogen, a precursor or a large ligand, or was on Mo or a compound."], "this_network": {"fragments": 47, "steps": {"with a saddle": 74, "with an estimated top": 1}, "layers": 11}, "how_steps_are_given": "Each functional's list is the reaction energy and the barrier (electronic, in eV), and log10 of the rate constant per second at 200, 300 and 400 °C. All are for the bare face, and count from reactants that lie apart, so crowding changes them. A rate is the constant times each reactant's coverage, and a landing's is for one site at its dose's pressure. The bonds and the prefactor are rev-vdW-DF2's, and the prefactor goes with the electronic barrier at 300 °C. The lists of fastest steps rank only scissions, chosen transfers and desorption, and not additions or most other reverse steps, which may be faster.", "cycle": {"simulation": "rev-vdW-DF2's at 300 °C", "outcome": "self-limited growth, with solid C favoured", "its last cycle's balance for each Rh atom, to two figures, without traces but with side reactions, which an endless supply of gas can make huge": "Rh(CH2CHCH2)3(g) + 370000 HCHO(g) → Rh(s) + 1.3 C2H4(g) + 3 C2H2(g) + 370000 CO(g) + 370000 H2(g) + 0.42 CH4(g)", "route": "One closed route along that cycle's net flows, for one unit of Rh. Others run beside it, so its net reaction needn't be the balance.", "net": {"reaction": "Rh(CH2CHCH2)3(g) + 3/2 HCHO(g) → Rh(s) + 9/2 C2H2(g) + 3/2 CO(g) + 9/2 H2(g)", "electronic energy, and free energy at 200, 300 and 400 °C with each gas at 1 bar, in eV": {"rev-vdW-DF2": [10.45, 3.75, 2.6, 1.45], "r²SCAN+rVV10": [11.29, 4.59, 3.45, 2.29], "optB88-vdW": [10.12, 3.42, 2.28, 1.12], "RPBE": [9.44, 2.74, 1.59, 0.43]}, "agreement": "The functionals agree on the sign at 300 °C, where they differ by up to 1.86 eV, or 75% of its mean size.", "by_other_methods": {"about": "Enthalpy at 298 K, partly from measurement. The gases and the solid's free atoms are in each method, in Gaussians, with rev-vdW-DF2's vibrations. The atoms condense by their elements' measured enthalpies of sublimation (CRC Handbook, 2000), and a compound forms from its elements in rev-vdW-DF2. It has no spin–orbit coupling, whose lowering of a heavy atom would put deposition further downhill. No rate or simulation uses it. Against the tabulated enthalpies of 12 reductions of gaseous halides and oxides by H₂, the mean absolute error was 0.46 eV (20% of the mean size) in ωB97M-V, 0.55 (23%) in ωB97M(2) and 0.35 (15%) in CCSD(T). So ωB97M-V missed our pass mark (0.5 eV and 15%). On the 26 reactions by which the slabs' methods were checked, the mean absolute error was 0.72 eV (21% of the mean size) in ωB97M-V, 0.85 (25%) in ωB97M(2) and 0.32 (9.4%) in CCSD(T). On the 3 that burn ligands, the mean absolute error was 1.68 eV (2.7% of the mean size) in ωB97M-V, 1.68 (2.7%) in ωB97M(2) and 0.32 (2.1%) in CCSD(T) (on the 1 that gave a value). No scored case had Rh or Ir.", "enthalpy_at_25_°C_eV": {"CCSD(T)": 8.17, "ωB97M-V": 8.09, "ωB97M(2)": 8.66}}}, "doses": [{"dose": "Rh(CH2CHCH2)3", "sum": "Rh(CH2CHCH2)3(g) + 3 C* → Rh(s) + 3/2 C2H2(g) + 3 CCHC* + 9/2 H2(g)", "steps": [{"step": "Rh(CH2CHCH2)3(g) → Rh(CH2CHCH2)3*", "rev-vdW-DF2": [-2.86, 0.0, 3.7, 3.7, 3.7], "r²SCAN+rVV10": [-3.39, 0.0, 3.7, 3.7, 3.7], "optB88-vdW": [-2.84, 0.0, 3.7, 3.7, 3.7], "RPBE": [-0.22, 0.0, 0.7, 0.2, -0.1]}, {"step": "Rh(CH2CHCH2)3* → Rh(CH2CHCH2)2* + CH2CHCH2*", "rev-vdW-DF2": [-0.93, 0.0, 13.0, 13.1, 13.1], "r²SCAN+rVV10": [-1.04, 0.0, 13.0, 13.1, 13.1], "optB88-vdW": [-0.96, 0.02, 13.0, 13.1, 13.1], "RPBE": [-1.23, 0.0, 13.0, 13.1, 13.1], "bonds_at_the_saddle": "Rh–C 2.63 Å", "log10_prefactor": 13.1}, {"step": "Rh(CH2CHCH2)2* → Rh(CH2CHCH2)(CH2CHCH)* + H*", "rev-vdW-DF2": [-0.5, 0.34, 9.9, 10.4, 10.7], "r²SCAN+rVV10": [-0.62, 0.27, 10.7, 11.0, 11.3], "optB88-vdW": [-0.41, 0.45, 8.8, 9.4, 9.9], "RPBE": [-0.34, 0.49, 8.4, 9.1, 9.6], "bonds_at_the_saddle": "C–H 1.39 Å", "log10_prefactor": 13.4}, {"step": "Rh(CH2CHCH2)(CH2CHCH)* → Rh(CH2CHCH2)* + CH2CHCH*", "rev-vdW-DF2": [0.38, 0.4, 9.1, 9.8, 10.4], "r²SCAN+rVV10": [0.45, 0.46, 8.5, 9.4, 10.0], "optB88-vdW": [0.4, 0.43, 8.8, 9.6, 10.2], "RPBE": [0.1, 0.2, 11.3, 11.6, 11.9], "bonds_at_the_saddle": "Rh–C 3.12 Å", "log10_prefactor": 13.4}, {"step": "Rh(CH2CHCH2)* → Rh* + CH2CHCH2*", "rev-vdW-DF2": [0.16, 0.38, 8.5, 9.1, 9.5], "r²SCAN+rVV10": [0.1, 0.34, 9.0, 9.5, 9.8], "optB88-vdW": [0.17, 0.41, 8.1, 8.8, 9.2], "RPBE": [0.56, 0.82, 3.8, 5.2, 6.2], "bonds_at_the_saddle": "Rh–C 2.18 Å", "log10_prefactor": 12.4}, {"step": "CH2CHCH2* → CH2CHCH* + H*", "times": "2", "rev-vdW-DF2": [0.06, 0.53, 8.2, 9.0, 9.5], "r²SCAN+rVV10": [0.0, 0.5, 8.6, 9.3, 9.8], "optB88-vdW": [0.17, 0.66, 6.9, 7.9, 8.6], "RPBE": [0.19, 0.68, 6.7, 7.7, 8.4], "bonds_at_the_saddle": "C–H 1.60 Å", "log10_prefactor": 13.7}, {"step": "CH2CHCH* → CH2CHC* + H*", "times": "3", "rev-vdW-DF2": [-0.22, 0.32, 10.7, 11.1, 11.4], "r²SCAN+rVV10": [-0.28, 0.3, 10.9, 11.3, 11.5], "optB88-vdW": [-0.15, 0.4, 9.9, 10.4, 10.8], "RPBE": [-0.17, 0.38, 10.1, 10.6, 11.0], "bonds_at_the_saddle": "C–H 1.57 Å", "log10_prefactor": 13.9}, {"step": "CH2CHC* → CHCHC* + H*", "times": "3", "rev-vdW-DF2": [0.02, 0.55, 8.4, 9.2, 9.8], "r²SCAN+rVV10": [-0.09, 0.49, 9.1, 9.8, 10.3], "optB88-vdW": [0.13, 0.66, 7.2, 8.2, 9.0], "RPBE": [0.15, 0.68, 7.0, 8.1, 8.9], "bonds_at_the_saddle": "C–H 1.58 Å", "log10_prefactor": 14.1}, {"step": "CHCHC* → CCHC* + H*", "times": "3", "rev-vdW-DF2": [0.23, 0.75, 6.4, 7.6, 8.4], "r²SCAN+rVV10": [0.19, 0.75, 6.4, 7.6, 8.4], "optB88-vdW": [0.32, 0.84, 5.5, 6.8, 7.8], "RPBE": [0.29, 0.81, 5.8, 7.1, 8.0], "bonds_at_the_saddle": "C–H 1.63 Å", "log10_prefactor": 14.2}, {"step": "C* + H* → CH*", "times": "3", "rev-vdW-DF2": [-0.28, 0.74, 5.5, 6.9, 7.8], "r²SCAN+rVV10": [-0.17, 0.82, 4.7, 6.2, 7.3], "optB88-vdW": [-0.35, 0.74, 5.5, 6.9, 7.9], "RPBE": [-0.37, 0.73, 5.6, 7.0, 8.0], "bonds_at_the_saddle": "C–H 1.61 Å", "log10_prefactor": 13.4}, {"step": "2 CH* → C2H2*", "times": "3/2", "rev-vdW-DF2": [0.46, 1.14, 0.6, 2.8, 4.3], "r²SCAN+rVV10": [0.57, 1.21, -0.1, 2.1, 3.7], "optB88-vdW": [0.4, 1.13, 0.7, 2.9, 4.4], "RPBE": [0.4, 1.13, 0.8, 2.9, 4.4], "bonds_at_the_saddle": "C–C 2.31 Å", "log10_prefactor": 12.8}, {"step": "C2H2* → C2H2(g)", "times": "3/2", "rev-vdW-DF2": [2.86, 2.86, -13.0, -7.8, -4.2], "r²SCAN+rVV10": [3.15, 3.15, -16.1, -10.4, -6.4], "optB88-vdW": [2.71, 2.71, -11.5, -6.6, -3.1], "RPBE": [2.1, 2.1, -5.0, -1.2, 1.5], "log10_prefactor": 17.3}, {"step": "2 H* → H2*, with no saddle by assumption", "times": "9/2", "note": "Many starts of H2* fell apart as they relaxed on the learned potential PET-MAD, so the simulation lets it split and rejoin with no saddle, beside any path that has one. DFT didn't test that.", "reaction_energy_eV": {"rev-vdW-DF2": 0.57, "r²SCAN+rVV10": 0.62, "optB88-vdW": 0.53, "RPBE": 0.53}}, {"step": "H2* → H2(g)", "times": "9/2", "rev-vdW-DF2": [0.47, 0.47, 9.4, 10.2, 10.7], "r²SCAN+rVV10": [0.65, 0.65, 7.4, 8.6, 9.3], "optB88-vdW": [0.39, 0.39, 10.3, 10.9, 11.3], "RPBE": [0.22, 0.22, 12.0, 12.3, 12.6], "log10_prefactor": 14.3}, {"step": "Rh* → Rh(s)", "reaction_energy_eV": {"rev-vdW-DF2": -1.55, "r²SCAN+rVV10": -1.62, "optB88-vdW": -1.47, "RPBE": -1.36}}]}, {"dose": "HCHO", "sum": "3/2 HCHO(g) + 3 CCHC* → 3 C2H2(g) + 3/2 CO(g) + 3 C*", "steps": [{"step": "HCHO(g) → HCHO*", "times": "3/2", "rev-vdW-DF2": [-1.13, 0.0, 5.2, 5.1, 5.1], "r²SCAN+rVV10": [-1.4, 0.0, 5.2, 5.1, 5.1], "optB88-vdW": [-1.11, 0.0, 5.2, 5.1, 5.1], "RPBE": [-0.34, 0.0, 3.7, 3.3, 3.1]}, {"step": "HCHO* → HCO* + H*", "times": "3/2", "rev-vdW-DF2": [-0.52, 0.13, 13.0, 13.0, 13.1], "r²SCAN+rVV10": [-0.57, 0.11, 13.0, 13.1, 13.1], "optB88-vdW": [-0.43, 0.22, 12.1, 12.3, 12.5], "RPBE": [-0.49, 0.14, 13.0, 13.0, 13.1], "bonds_at_the_saddle": "C–H 1.40 Å", "log10_prefactor": 14.2}, {"step": "HCO* → CO* + H*", "times": "3/2", "rev-vdW-DF2": [-1.08, 0.34, 10.3, 10.8, 11.2], "r²SCAN+rVV10": [-1.15, 0.31, 10.7, 11.2, 11.5], "optB88-vdW": [-1.01, 0.39, 9.8, 10.4, 10.9], "RPBE": [-1.15, 0.35, 10.2, 10.8, 11.2], "bonds_at_the_saddle": "C–H 1.19 Å", "log10_prefactor": 13.9}, {"step": "CO* → CO(g)", "times": "3/2", "rev-vdW-DF2": [2.1, 2.1, -5.7, -1.9, 0.7], "r²SCAN+rVV10": [2.3, 2.3, -7.8, -3.7, -0.8], "optB88-vdW": [2.0, 2.0, -4.6, -1.0, 1.5], "RPBE": [1.58, 1.58, -0.2, 2.7, 4.6], "log10_prefactor": 16.6}, {"step": "CCHC* + H* → CHCHC*", "times": "3", "rev-vdW-DF2": [-0.23, 0.52, 7.6, 8.6, 9.3], "r²SCAN+rVV10": [-0.19, 0.57, 7.2, 8.2, 9.0], "optB88-vdW": [-0.32, 0.52, 7.6, 8.6, 9.3], "RPBE": [-0.29, 0.52, 7.6, 8.6, 9.3], "bonds_at_the_saddle": "C–H 1.63 Å", "log10_prefactor": 13.2}, {"step": "CHCHC* → CHC* + CH*", "times": "3", "rev-vdW-DF2": [-0.07, 1.14, 2.0, 4.1, 5.5], "r²SCAN+rVV10": [-0.16, 1.19, 1.5, 3.6, 5.1], "optB88-vdW": [0.0, 1.17, 1.7, 3.8, 5.2], "RPBE": [-0.01, 1.18, 1.6, 3.7, 5.2], "bonds_at_the_saddle": "C–C 2.00 Å", "log10_prefactor": 14.1}, {"step": "CH* → C* + H*", "times": "3", "rev-vdW-DF2": [0.28, 1.03, 3.5, 5.2, 6.4], "r²SCAN+rVV10": [0.17, 0.98, 3.9, 5.6, 6.8], "optB88-vdW": [0.35, 1.09, 2.8, 4.6, 5.9], "RPBE": [0.37, 1.1, 2.7, 4.5, 5.9], "bonds_at_the_saddle": "C–H 1.61 Å", "log10_prefactor": 14.2}, {"step": "CHC* + H* → C2H2*", "times": "3", "rev-vdW-DF2": [-0.27, 0.7, 6.0, 7.3, 8.3], "r²SCAN+rVV10": [-0.17, 0.75, 5.4, 6.8, 7.8], "optB88-vdW": [-0.4, 0.7, 6.0, 7.3, 8.3], "RPBE": [-0.39, 0.7, 6.0, 7.3, 8.2], "bonds_at_the_saddle": "C–H 1.61 Å", "log10_prefactor": 13.5}, {"step": "C2H2* → C2H2(g)", "times": "3", "values": "as above"}]}]}, "competing_reactions": {"fastest_steps_of_each_reactant_and_ligand": {"Rh(CH2CHCH2)3*": [{"step": "Rh(CH2CHCH2)3* → Rh(CH2CHCH2)2* + CH2CHCH2*", "values": "as above"}, {"step": "Rh(CH2CHCH2)3* → Rh(CH2CHCH2)2(CH2CHCH)* + H*", "rev-vdW-DF2": [-0.78, 0.2, 11.9, 12.2, 12.3], "r²SCAN+rVV10": [-0.87, 0.2, 11.9, 12.1, 12.3], "optB88-vdW": [-0.7, 0.23, 11.5, 11.8, 12.0], "RPBE": [-0.73, 0.22, 11.7, 12.0, 12.2], "bonds_at_the_saddle": "C–H 1.56 Å", "log10_prefactor": 13.9}, {"step": "Rh(CH2CHCH2)3* + H* → Rh(CH2CHCH2)2* + CH3CHCH2*", "note": "Its top isn't a converged saddle, but is held where a learned potential's was.", "rev-vdW-DF2": [-0.54, 0.28, 11.2, 11.8, 12.2], "r²SCAN+rVV10": [-0.57, 0.31, 10.8, 11.5, 12.0], "optB88-vdW": [-0.65, 0.24, 11.6, 12.2, 12.6], "RPBE": [-1.05, 0.05, 13.0, 13.1, 13.1], "log10_prefactor": 14.3}, {"step": "Rh(CH2CHCH2)3* → Rh(CH2CHCH2)3(g)", "rev-vdW-DF2": [2.86, 2.86, -12.1, -6.6, -2.8], "r²SCAN+rVV10": [3.39, 3.39, -17.6, -11.2, -6.8], "optB88-vdW": [2.84, 2.84, -11.9, -6.5, -2.7], "RPBE": [0.22, 0.22, 13.0, 13.1, 13.1], "log10_prefactor": 18.5}], "HCHO*": [{"step": "HCHO* → HCO* + H*", "values": "as above"}, {"step": "HCHO* → HCHO(g)", "rev-vdW-DF2": [1.13, 1.13, 6.0, 7.9, 9.3], "r²SCAN+rVV10": [1.4, 1.4, 3.2, 5.6, 7.3], "optB88-vdW": [1.11, 1.11, 6.2, 8.1, 9.4], "RPBE": [0.34, 0.34, 13.0, 13.1, 13.1], "log10_prefactor": 17.9}, {"step": "HCHO* → CH2* + O*", "rev-vdW-DF2": [-0.33, 1.1, 2.1, 4.1, 5.5], "r²SCAN+rVV10": [-0.43, 1.14, 1.7, 3.7, 5.2], "optB88-vdW": [-0.24, 1.08, 2.3, 4.2, 5.6], "RPBE": [-0.23, 1.13, 1.8, 3.9, 5.3], "bonds_at_the_saddle": "C–O 2.04 Å", "log10_prefactor": 13.8}], "CH2CHCH2*": [{"step": "CH2CHCH2* → CH2CHCH* + H*", "values": "as above"}]}, "the_precursor_alone": {"about": "One dose and purge of the precursor on the clean face at 400 °C, in rev-vdW-DF2's simulation.", "gases_given_off_less_taken_up_per_nm2": {"H2(g)": 9.4, "C2H2(g)": 1.9, "Rh(CH2CHCH2)3(g)": -1.7}, "left_on_each_nm2": {"CCHC*": 3.6, "C2*": 0.53, "C*": 0.11}, "one_of_its_routes": "Rh(CH2CHCH2)3(g) → Rh(s) + 3 CCHC* + 6 H2(g)", "steps": [{"step": "Rh(CH2CHCH2)3(g) → Rh(CH2CHCH2)3*", "values": "as above"}, {"step": "Rh(CH2CHCH2)3* → Rh(CH2CHCH2)2* + CH2CHCH2*", "values": "as above"}, {"step": "Rh(CH2CHCH2)2* → Rh(CH2CHCH2)(CH2CHCH)* + H*", "values": "as above"}, {"step": "Rh(CH2CHCH2)(CH2CHCH)* → Rh(CH2CHCH2)* + CH2CHCH*", "values": "as above"}, {"step": "Rh(CH2CHCH2)* → Rh* + CH2CHCH2*", "values": "as above"}, {"step": "CH2CHCH2* → CH2CHCH* + H*", "times": "2", "values": "as above"}, {"step": "CH2CHCH* → CH2CHC* + H*", "times": "3", "values": "as above"}, {"step": "CH2CHC* → CHCHC* + H*", "times": "3", "values": "as above"}, {"step": "CHCHC* → CCHC* + H*", "times": "3", "values": "as above"}, {"step": "2 H* → H2*, with no saddle by assumption", "times": "6", "values": "as above"}, {"step": "H2* → H2(g)", "times": "6", "values": "as above"}, {"step": "Rh* → Rh(s)", "values": "as above"}]}, "by_thermodynamics": {"about": "Each reactant's most favourable overall reaction by itself or with the film, whatever its rate, among the calculated solids and this network's gases, by rev-vdW-DF2's free energy at 300 °C.", "Rh(CH2CHCH2)3": {"reaction": "Rh(CH2CHCH2)3(g) → Rh(s) + 21/4 C(s) + 15/4 CH4(g)", "electronic energy, and free energy at 200, 300 and 400 °C with each gas at 1 bar, in eV": {"rev-vdW-DF2": [-5.27, -6.95, -7.27, -7.58], "r²SCAN+rVV10": [-5.4, -7.09, -7.41, -7.71], "optB88-vdW": [-5.31, -6.99, -7.31, -7.62], "RPBE": [-4.77, -6.46, -6.78, -7.08]}, "agreement": "The functionals agree on the sign at 300 °C, where they differ by up to 0.63 eV, or 9% of its mean size."}, "HCHO": {"reaction": "HCHO(g) → 1/2 CO2(g) + 1/2 CH4(g)", "electronic energy, and free energy at 200, 300 and 400 °C with each gas at 1 bar, in eV": {"rev-vdW-DF2": [-1.35, -1.21, -1.19, -1.17], "r²SCAN+rVV10": [-1.45, -1.31, -1.29, -1.28], "optB88-vdW": [-1.33, -1.19, -1.17, -1.15], "RPBE": [-1.36, -1.22, -1.21, -1.19]}, "agreement": "The functionals agree on the sign at 300 °C, where they differ by up to 0.12 eV, or 10% of its mean size."}}, "decomposition_in_the_gas": {"method": "Single points in Gaussian bases in our DFT code, on PBE0-D3(BJ) structures, for the single steps that a search with the learned potential OrbMol-v2 found likeliest. Saddles have transition-state theory's rates, and bonds that break without one a ceiling, from rejoining at every collision. The rates are for 10 Pa of the vapour in 100 Pa of N2, and are forward ones alone, so less is lost where the products rejoin. Surfaces, chains and routes of several steps aren't counted, and can be far faster. Against 5 measured rates of silanes' and aluminium alkyls' eliminations at high pressure, the rates were off by a mean factor of 18.1 in ωB97M-V, 19.8 in PBE0-D3(BJ) and 86.0 in r²SCAN-D4. As free-energy barriers, in ωB97M-V, 8 differences between them of over 0.2 eV (0.68 on average) were 29% off, and 100% had the right sign. So ωB97M-V missed our pass mark (tenfold, with differences under 50% off and 85% right in sign). No transition metal's rate was checked, nor the slowing at low pressure. These rates aren't in the simulation.", "Rh(CH2CHCH2)3": {"fastest_at_400_°C": "Rh(CH2CHCH2)3 → Rh(CH2CHCH2)2 + CH2CHCH2", "doubts": ["Some of these results are doubtful; see the notes after them."], "log10 of a ceiling on the calculated channels' forward rate per second at 200, 300 and 400 °C": {"ωB97M-V": [-1.8, 1.6, 3.9], "PBE0-D3(BJ)": [-2.3, 1.6, 4.2], "r²SCAN-D4": [-3.0, 1.0, 3.7], "ωB97M(2)": [-7.4, -2.7, 0.6], "CCSD(T)": [-5.3, -1.0, 2.1]}, "notes_on_the_results": {"doubts": ["The total lacks Rh(CH2CHCH2)3 → RhH(CH2CHCH2)2 + CH2CCH2, which has no rate but may be faster.", "ωB97M-V's energy of Rh(CH2CHCH2)3 → Rh(CH2CHCH2)2 + CH2CHCH2 is 34 kJ/mol below CCSD(T)'s 261 (both electronic), so the main value is unsure.", "The energy of Rh(CH2CHCH2)3 → Rh(CH2CHCH2)2 + CH2CHCH2 by ωB97M(2) lies 51 kJ/mol outside the other functionals' 221 to 227 (all electronic). Either side may be wrong."]}}, "HCHO": {"fastest_at_400_°C": "HCHO → CO + H2", "log10 of the calculated channels' forward rate per second at 200, 300 and 400 °C": {"ωB97M-V": [-27.2, -20.6, -16.0], "PBE0-D3(BJ)": [-26.6, -20.1, -15.5], "r²SCAN-D4": [-25.1, -18.9, -14.5], "ωB97M(2)": [-28.1, -21.3, -16.5], "CCSD(T)": [-27.1, -20.5, -15.9]}}}}, "simulated_growth": {"about": "Simulated every 25 °C. Growth is the metal's atoms a nm² in the last cycle, and counts from 0.15. It's unlimited, as in chemical vapour deposition, if it's over 30 or if a dose of the precursor by itself still deposits over a quarter as much after 200 to 1,900 s of it, on the shared steps, which lack any traps or routes that this cycle's add. That deposit may then still be changing, by tenfold or more. What one reactant deposits otherwise is named at about that share, and etching is a net loss of the metal. Such rates assume an endless supply of gas. Self-limited growth needn't be saturated, since the cycle may clear the residues that stop a reactant by itself. A window is where growth is self-limited, the metal's share of the deposit is within 9 at.% of the film's, the precursor doesn't go on depositing with its residues, and no foreign solid is named. One is named only if it's favoured at the end of every dose (in unlimited growth, of the precursor's), among the elements and the incomplete set of compounds, nearly all binary, that were calculated. The face also has to hold over one atom a nm² of each of its foreign elements, even if only in whole ligands, so a solid may be favoured within a window too. Of several, the one that gains most for each of its atoms is named, though another may be more stable. Wherever growth passed those tests as self-limited, up to five cycles were also run with the precursor's dose 100 times as long, and likewise with that of any co-reactant with Al or Zn. The precursor's part of a deposit is its metal, and that co-reactant's is all the rest. Unless that part was then under 4.5 atoms a nm², or under 7.5 times the usual growth, whole runs followed with the dose 10 and 100 times as long, and one that swings gives its mean. A rise from one length to the next is steep if each usual dose's length adds over 0.15 atoms a nm², and over a quarter of the usual growth. Growth doesn't count as self-limited where that part passes 45 atoms a nm² (80 for the precursor on a metal, with a co-reactant of Si or B, or with one of Al or Zn where the precursor alone deposits under 0.15) with or after a steep rise, even if it then levels off. Where the hundredfold dose gave under 45, but over 13.5 and over 22.5 times the usual growth, a dose 1,000 times as long was run too, which counts only if its own rise is steep. All those runs start from the clean face, which a longer dose can poison sooner, so a rise can be missed. The amounts are given up to 400 °C, and not for the further runs. All four functionals put every checked deposition from a halide, a carbonyl or RuO4 too far uphill, by about half of its enthalpy's mean size, so a lack of growth, or etching, may be false even where they agree.", "doubt": "As the precursor lands, a ligand already lets go of much of its hold on the metal, so its binding includes that, and its first barriers aren't those of the whole molecule. Whether a search finds such a form is partly chance, and can make similar precursors' binding differ by over 2 eV. The precursor's carbon has no sink in the model's main runs, so any that stays shuts the face, and limits the growth by assumption. A lack of deposition by the precursor alone, or a window's upper end, is therefore no sign that it's stable. In the other limit, if its carbon can also become graphite with no barrier, which may be too easy, the precursor alone first goes on depositing at 175 °C in rev-vdW-DF2. Only bare C atoms and chains become graphite, so any other fragments can jam the face, and delay that by over 100 K. Growth counts as self-limited at 650 °C in RPBE, though it's unlimited at a lower temperature. Only thresholds tell the two apart, so it may still rise in step with the dose. ", "rev-vdW-DF2": {"outcomes": {"50 to 100 °C": "no growth of Rh, with solid C favoured", "125 to 175 °C": "self-limited growth, with solid C favoured", "200 to 250 °C": "no growth of Rh, with solid C favoured", "275 to 400 °C": "self-limited growth, with solid C favoured", "425 to 650 °C": "unlimited growth, with solid C favoured"}, "°C": [100, 150, 200, 250, 300, 350, 400], "Rh in a cycle": [0.024, 0.5, 0.13, 0.063, 0.44, 1.1, 1.7], "Rh from the precursor alone, with no sink for its carbon": [0, 0, 0, 0, 0.0053, 0.045, 0.34], "Rh from the precursor alone, if its residues can form solids, and its carbon graphite, with no barrier": [0, 0, 1.4, 2.3, 20, 260, 140000], "atoms a nm² in a cycle with longer doses of Rh(CH2CHCH2)3": {"375 °C": {"times as long": [1, 10, 100], "Rh": [1.4, 2.8, 16]}, "400 °C": {"times as long": [1, 10, 100, 1000], "Rh": [1.7, 5.2, 40, 390]}}, "C left in broken ligands by its first dose": [12, 12, 12, 12, 12, 12, 12], "at_100_°C_where_the_cycles_give_no_growth": {"left_on_each_nm2": {"CO*": 12, "H*": 0.14}, "most_limiting_step": "CO* → CO(g), in the dose and purge of HCHO. Its barrier on the bare face is 2.10 eV. Made ten times faster both ways, it raises the growth a few cycles later from 0.024 to 0.16, the most of 13 tried that pile up no residue. Over the last 20 of 200 more cycles the mean growth is 0.16 with that haste, and 0.024 without."}}, "r²SCAN+rVV10": {"outcomes": {"50 °C": "no growth of Rh", "75 to 150 °C": "no growth of Rh, with solid C favoured", "175 to 425 °C": "self-limited growth, with solid C favoured", "450 to 650 °C": "unlimited growth, with solid C favoured"}, "°C": [100, 150, 200, 250, 300, 350, 400], "Rh in a cycle": [0, 0.1, 1.2, 1.3, 0.75, 1.4, 1.5], "Rh from the precursor alone, with no sink for its carbon": [0, 0, 0, 0, 0, 0.01, 0.074], "Rh from the precursor alone, if its residues can form solids, and its carbon graphite, with no barrier": [0, 0, 1.4, 1.6, 7.0, 75, 140000], "C left in broken ligands by its first dose": [12, 12, 12, 12, 12, 12, 12], "at_150_°C_where_the_cycles_give_no_growth": {"left_on_each_nm2": {"CO*": 12, "H*": 1.2}, "most_limiting_step": "CO* → CO(g), in the dose and purge of HCHO. Its barrier on the bare face is 2.30 eV. Made ten times faster both ways, it raises the growth a few cycles later from 0.1 to 0.56, the most of 12 tried that pile up no residue. Over the last 20 of 200 more cycles the mean growth is 0.55 with that haste, and 0.1 without."}}, "optB88-vdW": {"outcomes": {"50 to 100 °C": "no growth of Rh, with solid C favoured", "125 °C": "self-limited growth, with solid C favoured", "150 °C": "no growth of Rh, with solid C favoured", "175 °C": "self-limited growth, with solid C favoured", "200 to 250 °C": "no growth of Rh, with solid C favoured", "275 to 650 °C": "unlimited growth, with solid C favoured"}, "°C": [100, 150, 200, 250, 300, 350, 400], "Rh in a cycle": [0.11, 0.12, 0.1, 0.14, 1.0, 4.0, 6.9], "Rh from the precursor alone, with no sink for its carbon": [0, 0, 0, 0.029, 0.4, 2.7, 5.5], "Rh from the precursor alone, if its residues can form solids, and its carbon graphite, with no barrier": [0, 0.0058, 1.4, 3.6, 43, 470, 140000], "still_changing_in_the_last_cycle": "125 °C", "earlier_cycles_that_did_grow_where_the_last_doesn't,_if_ten_or_more": {"150 °C": 41}, "C left in broken ligands by its first dose": [12, 12, 12, 12, 12, 12, 12], "at_100_°C_where_the_cycles_give_no_growth": {"left_on_each_nm2": {"CO*": 12}, "most_limiting_step": "CO* → CO(g), in the dose and purge of HCHO. Its barrier on the bare face is 2.00 eV. Made ten times faster both ways, it raises the growth a few cycles later from 0.11 to 0.64, the most of 13 tried that pile up no residue. Over the last 20 of 200 more cycles the mean growth is 0.62 with that haste, and 0.11 without."}}, "RPBE": {"outcomes": {"50 to 275 °C": "no growth of Rh, with solid C favoured", "300 to 400 °C": "self-limited growth, with solid C favoured", "425 to 625 °C": "unlimited growth, with solid C favoured", "650 °C": "self-limited growth, with solid C favoured"}, "°C": [100, 150, 200, 250, 300, 350, 400], "Rh in a cycle": [0, 0, 0.015, 0.075, 0.21, 0.24, 0.23], "Rh from the precursor alone, with no sink for its carbon": [0, 0, 0, 0, 0, 0.011, 0.046], "Rh from the precursor alone, if its residues can form solids, and its carbon graphite, with no barrier": [0, 1.1, 20, 34, 22, 16, 11], "atoms a nm² in a cycle with longer doses of Rh(CH2CHCH2)3": {"400 °C": {"times as long": [1, 10, 100], "Rh": [0.23, 0.71, 4.6]}}, "C left in broken ligands by its first dose": [9.2, 7.8, 5.4, 4.3, 4.0, 3.9, 3.8], "at_275_°C_where_the_cycles_give_no_growth": {"left_on_each_nm2": {"C*": 2.1, "CCHC*": 1.4, "C2*": 0.17, "CH*": 0.065}, "most_limiting_step": "C2H2* → C2H2(g), in the dose and purge of HCHO. Its barrier on the bare face is 2.10 eV. Made ten times faster both ways, it raises the growth a few cycles later from 0.14 to 0.27, the most of 15 tried that pile up no residue. Over the last 20 of 200 more cycles the mean growth is 0.27 with that haste, and 0.14 without."}}, "rev-vdW-DF2, if every adsorbate crowds every other": {"50 to 300 °C": "no growth of Rh, with solid C favoured", "325 to 425 °C": "self-limited growth, with solid C favoured", "450 to 650 °C": "unlimited growth, with solid C favoured"}}, "one_simulated_cycle": {"about": "Cycle 3 of rev-vdW-DF2's simulation at 300 °C, on each nm². Only the largest amounts are given.", "doses": [{"dose": "Rh(CH2CHCH2)3", "gases_given_off_less_taken_up": {"H2(g)": 2.3, "Rh(CH2CHCH2)3(g)": -0.44, "C2H2(g)": 0.13}, "left_after_its_purge": {"CCHC*": 4.0, "C2*": 0.068}}, {"dose": "HCHO", "gases_given_off_less_taken_up": {"HCHO(g)": -160000, "CO(g)": 160000, "H2(g)": 160000, "C2H2(g)": 1.2, "C2H4(g)": 0.58, "CH4(g)": 0.18}, "left_after_its_purge": {"CCHC*": 2.1, "C*": 1.9, "CH*": 0.13}}]}, "simulated_window_up_to_400_°C": {"rev-vdW-DF2": "none", "r²SCAN+rVV10": "none", "optB88-vdW": "none", "RPBE": "none", "agreement": "No functional has one.", "rev-vdW-DF2, if every adsorbate crowds every other": "none", "self-limited growth, without the window's other conditions": {"rev-vdW-DF2": "125 to 175 and 275 to 400 °C", "r²SCAN+rVV10": "175 to 400 °C", "optB88-vdW": "125 and 175 °C", "RPBE": "300 to 400 °C"}}}